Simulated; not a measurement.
{"formula": "Fr2LaInCl6", "space_group": "Fm-3m", "property": "refractive index and optical absorption", "method": {"name": "r²SCAN+rVV10 by independent particles, moved to HSE06's gap, without excitons, local fields, phonons or spin–orbit coupling", "program": "dft", "known_error": "In our tests on 54 crystals with direct gaps over 1.2 eV, it missed the refractive index measured below the gap by 3% on average, while Abbe numbers were about a quarter too high, and absorption near the edge was often only half the measured."}, "notes": ["r²SCAN+rVV10 misplaces the f levels of La, so the transitions from or to them are unreliable.", "The onsets share the error of HSE06's gap. In our tests on 31 oxides and halides of Zn, Cd, Ga, In, Ge, Sn or Sb, HSE06's gap was nearly always narrower than the measured one, by 0.55 eV on average.", "The remaining notes are on the crystal's structure and ground state.", "Nearly all the compounds of Fr from which the hull is built are copies of like elements' compounds, so a missing competing phase is likelier than usual.", "The gap of a halide in r²SCAN+rVV10 is typically 25 to 35% too narrow, by our tests."], "values": {"refractive_index_at_long_wavelengths": 1.76, "electronic_permittivity": 3.11, "refractive_index_at_589_nm": 1.81, "abbe_number": 22, "onset_of_direct_absorption_at_1_per_μm_eV": 4.0, "onset_above_band_gap_eV": 0.27, "onset_of_direct_absorption_at_10_per_μm_eV": 4.13, "direct_absorption_at_589_nm_per_μm": 0, "efficiency_of_an_ideal_solar_cell_0.5_μm_thick_by_direct_absorption_percent": 0.0}, "structure": {"cell": {"a": 11.496}, "sites": [["Fr", "8c", 0.25, 0.25, 0.25], ["La", "4a", 0, 0, 0], ["In", "4b", 0.5, 0.5, 0.5], ["Cl", "24e", 0.24, 0, 0]], "relaxed_in": "r²SCAN+rVV10", "starting_structure": "a guess, made by putting other elements into a known structure and scaling its cell"}, "ground_state": {"method": "r²SCAN+rVV10", "program": "dft", "energy_above_hull_meV_per_atom": 78, "magnetic_order": "none"}, "notes_on_the_results": {"notes": ["Every transition is moved up by 0.69 eV, which makes the least direct gap 3.86 eV, as in HSE06. The band gap in HSE06 is 3.72 eV, and without phonons nothing is absorbed between the two.", "The transition across r²SCAN+rVV10's least direct gap, at L, is forbidden or nearly so: its Kane energy 2|p|²/m is under 0.01 eV. The first transition at that point whose mean Kane energy is 1 eV or more lies 0.38 eV higher.", "Up to 11 eV, the mean ε₂, smoothed by 0.1 eV, has 6 peaks, of which the lowest in energy and the most prominent are 1.8 at 4.3 eV, 2.9 at 5.2 eV, 4.7 at 7.2 eV and 2.7 at 9.4 eV."]}, "run_times": {"this_property": ["HSE06 single point with band energies (10 atoms, 16 k-points, bands at 2 k-points): 8 s on 16 vCPUs (Intel Xeon).", "r²SCAN+rVV10 single point with independent-particle optics, 2 runs (10 atoms, 4×4×4 k-mesh): 1.7 min (1 k-point for the optics, 38 empty bands) and 7.0 min (77 empty bands, k·p interpolation between the k-points) on 4 vCPUs (Intel Xeon).", "Together these used 37 vCPU-minutes."]}}